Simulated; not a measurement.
{"formula": "Y3Ru", "space_group": "Pnma", "property": "electric field gradients and quadrupole couplings", "method": {"name": "r²SCAN", "program": "dft", "known_error": "In our tests on 74 crystals, 83 quadrupole couplings of various elements lay typically 10% from the measured ones, and within 25% four times in five, though small ones can be far off."}, "notes": ["The gradients are for atoms at rest. Vzz is the tensor's principal value of largest size. A coupling is the size of eQVzz/h, for the isotope's tabulated quadrupole moment Q (Stone, IAEA, INDC(NDS)-0833, 2021). A site's number counts its element's sites in the structure's order."], "caution": "Some of these results are doubtful; see the notes after them.", "structure": {"cell": {"a": 7.318, "b": 9.211, "c": 6.375}, "sites": [["Y", "4c", 0.0459, 0.25, 0.1329], ["Y", "8d", 0.1748, 0.0657, 0.6707], ["Ru", "4c", 0.386, 0.25, 0.9667]], "relaxed_in": "r²SCAN", "starting_structure": "a calculated one from the Materials Project"}, "values": {"sites": {"Y1": {"Vzz_1e21_V_per_m2": -3.71, "asymmetry": 0.97}, "Y2": {"Vzz_1e21_V_per_m2": -5.26, "asymmetry": 0.76}, "Ru": {"Vzz_1e21_V_per_m2": 6.02, "asymmetry": 0.21, "Vzz_axis": "at 14° to its shortest bond (to Y)", "isotope": "101Ru", "quadrupole_coupling_size_MHz": 66.9, "highest_NQR_line_MHz": 19.9}}}, "ground_state": {"method": "r²SCAN", "program": "dft", "energy_above_hull_meV_per_atom": 0, "magnetic_order": "none"}, "notes_on_the_results": {"notes": ["By Löwdin's projections, Ru's d orbitals hold 7.64 electrons, and dxy + dx²−y² − (dxz + dyz)/2 − dz² is −0.03, with z along the axis of Vzz. These counts move charge from anions to cations, so they compare only between sites with like neighbours, and to about 0.03 electron. A positive imbalance makes Vzz more positive, but uneven p orbitals, which aren't counted, often outweigh it.", "At Y1 and Y2, a coarser mesh of k-points may change the gradient by up to a quarter, or by 0.04 × 10²¹ V/m² where it is small.", "Where the asymmetry is near 1, Vzz's sign and axis say little."]}, "run_times": {"this_property": ["r²SCAN single point with electric field gradients, 2 runs (16 atoms): 15 s (200 k-points) and 18 s (420 k-points) on 16 vCPUs (AMD EPYC).", "r²SCAN single point (16 atoms, 200 k-points): 16 s on 16 vCPUs (AMD EPYC).", "Together these used 13 vCPU-minutes."]}}